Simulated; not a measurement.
{"formula": "Cs2Cr(NO3)5", "space_group": "P3_221", "property": "magnetic ordering temperature, exchange couplings and magnons", "method": {"name": "r²SCAN+U (U = 1 eV on Cr) fit to collinear orders' energies, with a classical Monte Carlo", "program": "The DFT code and UppASD 6.0.2", "known_error": "On oxides and fluorides with a U it was mostly too low, and came within a quarter of the measured ordering temperature for 7 of 9 in our first test but only 1 of 11 in a second, where it gave 0.1 to 2 times the measured one, and it was far too high for a ferromagnetic iodide."}, "notes": ["These values belong to the calculated collinear order, which may well not be the real one, and another order would have others.", "The couplings are from the energies of collinear orders, with the relaxed crystal held. 10 runs were made, in cells of up to 138 atoms. The k-meshes have 4 to 12 points.", "The remaining notes are on the crystal's structure and ground state.", "In our tests on oxides, the gap in r²SCAN with a U missed measured ones by 0.5 eV on average, and was about as often too wide as too narrow.", "r²SCAN+U can choose the wrong magnetic order, or give one to a crystal that really has none."], "caution": "The crystal's structure or ground state is in some doubt; see the notes after the results.", "values": {"curie_temperature_K": null}, "structure": {"cell": {"a": 11.135, "c": 10.034}, "sites": [["Cs", "3a", 0.2961, 0, "2/3"], ["Cs", "3b", 0.4625, 0, "1/6"], ["Cr", "3a", 0.6914, 0, "2/3"], ["N", "3a", 0.9114, 0, "2/3"], ["N", "6c", 0.0923, 0.7482, 0.057], ["N", "6c", 0.244, 0.6846, 0.4222], ["O", "3a", 0.0192, 0, "2/3"], ["O", "6c", 0.0313, 0.7019, 0.6349], ["O", "6c", 0.0886, 0.8921, 0.3976], ["O", "6c", 0.1101, 0.61, 0.4003], ["O", "6c", 0.1319, 0.771, 0.1821], ["O", "6c", 0.1881, 0.4865, 0.0906], ["O", "6c", 0.1829, 0.8063, 0.9729], ["O", "6c", 0.3053, 0.6208, 0.4399]], "relaxed_in": "r²SCAN+U (U = 1 eV on Cr)", "starting_structure": "a measured one from the Crystallography Open Database"}, "ground_state": {"method": "r²SCAN+U", "program": "dft", "energy_above_hull_meV_per_atom": 0, "magnetic_order": "ferromagnetic", "kind_of_order_is_decided_in_this_method": false}, "notes_on_the_results": {"notes": ["They are fitted to E = −Σ J e·e over pairs of unit vectors, so a positive J favours parallel spins. There are 3 couplings, out to 9.0 Å, which take in those of longer bonds. Of the couplings, 1 is too small to tell from none, and taken as none. The fit misses the energies by 0.00 meV per spin, where those energies span 0.01 meV per spin. The spins are Cr 3.0 μB, by the orders' net moments.", "No coupling reaches 0.01 meV, so its spins are as good as free, and there are no values.", "The remaining notes are on the crystal's structure and ground state.", "The magnetic order is undecided, since the lowest states are too close to rank with confidence.", "The gap depends on the order: in r²SCAN+U and on the same k-points, another state, with opposed spins and no net moment, has a gap that is 0.06 eV wider."]}, "run_times": {"this_property": ["r²SCAN+U single point, 10 runs (spin-polarised): from 19 s (69 atoms, 12 k-points) to 2.2 min (138 atoms, 4 k-points) on 16 vCPUs, summing to 7.7 min."]}}